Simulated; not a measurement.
{"formula": "GeSe2", "space_group": "I-42d", "property": "Seebeck coefficient against doping and temperature", "of": {"carriers": "holes"}, "method": {"name": "Boltzmann equation at a constant relaxation time, on HSE06's bands with spin–orbit coupling, as our own script fitted them to its levels and r²SCAN's", "program": "The DFT code and BoltzTraP2 26.3.1", "known_error": "In our only tests with gaps over 1 eV in r²SCAN, on three oxides and TiCoSb, whose gaps reach 2.2 eV, it fell short of all 14 measured coefficients, typically by a third."}, "notes": ["BoltzTraP2 interpolated the bands from 204 k-points that symmetry leaves distinct, and misses further points near the edges by about 1 meV.", "Each mass is that of one parabolic band with as many holes and the same conductivity or Seebeck coefficient.", "The values without an axis are for grains of all orientations side by side.", "While one sign of carrier conducts, the coefficient depends on how the relaxation time changes with energy, and not on its length. The second set of values has scattering in proportion to the density of states, which in doped crystals missed measurements by more, nearly always falling short, and sometimes had the wrong sign.", "Doping only moves the Fermi level in the static crystal's bands, which is crude at 10²¹ per cm³. Phonon drag and polarons are left out, and whether the crystal can be so doped or so heated isn't calculated.", "The remaining notes are on the crystal's structure and ground state.", "The gap in r²SCAN+rVV10 is typically 20 to 30% too narrow, by our tests."], "structure": {"cell": {"a": 5.798, "c": 9.629}, "sites": [["Ge", "4a", 0, 0, 0], ["Se", "8d", 0.2474, 0.25, 0.125]], "relaxed_in": "r²SCAN+rVV10", "starting_structure": "a calculated one from the Materials Project"}, "values": {"net_doping_per_cm3": [1e+18, 1e+19, 1e+20, 1e+21], "seebeck_coefficient_microvolt_per_K": {"300 K": [443, 254, 119, 80], "600 K": [607, 412, 242, 132], "900 K": [711, 513, 324, 167]}, "seebeck_coefficient_with_scattering_by_density_of_states_microvolt_per_K": {"300 K": [366, 176, 37, -12], "600 K": [479, 283, 107, 4], "900 K": [566, 369, 180, 39]}, "seebeck_coefficient_by_axis_microvolt_per_K": {"a": {"300 K": [464, 274, 132, 82], "600 K": [626, 431, 256, 135], "900 K": [722, 524, 333, 168]}, "c": {"300 K": [420, 230, 98, 77], "600 K": [574, 380, 216, 127], "900 K": [689, 492, 306, 162]}}, "conductivity_over_relaxation_time_1e18_per_ohm_m_s": {"300 K": [0.043, 0.42, 3.6, 25], "600 K": [0.032, 0.32, 2.9, 21], "900 K": [0.023, 0.23, 2.2, 18]}, "conductivity_over_relaxation_time_by_axis_1e18_per_ohm_m_s": {"a": {"300 K": [0.034, 0.34, 3.4, 26], "600 K": [0.03, 0.3, 2.9, 23], "900 K": [0.023, 0.23, 2.3, 19]}, "c": {"300 K": [0.062, 0.58, 4.0, 21], "600 K": [0.037, 0.36, 3.0, 19], "900 K": [0.023, 0.23, 2.2, 16]}}, "fermi_level_below_the_valence_band_top_eV": {"300 K": [-0.07, 0.0, 0.09, 0.25], "600 K": [-0.21, -0.09, 0.04, 0.21], "900 K": [-0.41, -0.23, -0.04, 0.17]}, "conductivity_mass_in_electron_masses": {"300 K": [0.66, 0.67, 0.79, 1.1], "600 K": [0.87, 0.88, 0.96, 1.3], "900 K": [1.2, 1.2, 1.3, 1.6]}, "seebeck_mass_in_electron_masses": {"300 K": [0.68, 0.7, 0.96, 2.8], "600 K": [1.2, 1.2, 1.5, 2.6], "900 K": [1.8, 1.8, 1.9, 2.4]}, "highest_power_factor_over_relaxation_time_1e10_W_per_m_K2_s": {"300 K": 16, "600 K": 37, "900 K": 49}, "doping_at_that_power_factor_per_cm3": {"300 K": 1e+21, "600 K": 1e+21, "900 K": 1e+21}, "seebeck_coefficient_at_that_power_factor_microvolt_per_K": {"300 K": 80, "600 K": 132, "900 K": 167}, "with_a_coefficient_of_at_least_100_microvolt_per_K": {"highest_power_factor_over_relaxation_time_1e10_W_per_m_K2_s": {"300 K": 6.4}, "doping_at_that_power_factor_per_cm3": {"300 K": 2e+20}, "seebeck_coefficient_at_that_power_factor_microvolt_per_K": {"300 K": 101}}, "gap_of_these_bands_eV": 2.29}, "ground_state": {"method": "r²SCAN+rVV10", "program": "dft", "energy_above_hull_meV_per_atom": 0, "magnetic_order": "none"}, "notes_on_the_results": {"notes": ["The bands are r²SCAN's, corrected by a fit to HSE06's own levels at 44 k-points. Near the edges the fit misses a point that is left out of it by about 2 meV, on average.", "The bands have a gap of 2.29 eV, against a gap of 1.76 eV in r²SCAN with spin–orbit coupling.", "Within 0.3 eV of their top, the valence bands have maxima at Γ (one valley), at a point near k = (0.58, 0, 0.01) (4 valleys, with one spin, 0.25 eV lower) and at Γ (one valley, 0.29 eV lower). Here k is in the reciprocal axes of the conventional cell. Valleys with a barrier of under 15 meV between them count as one. Where the coupling parts the spins, a valley that is named for a point may lie beside it.", "The highest power factor is sought among the dopings of 10¹⁷ to 10²¹ per cm³ that give the coefficient the carriers' own sign, and leave the Fermi level within 0.5 eV of the gap. At 300, 600 and 900 K it is still rising at one of those limits. At 300 K its coefficient is under 100 μV/K in size, so the carriers' own conduction of heat would leave a poor thermoelectric."]}, "run_times": {"this_property": ["r²SCAN single point, 2 runs (6 atoms): 6 s (75 k-points) and 13 s (245 k-points) on 4 vCPUs (AMD EPYC).", "r²SCAN single point with band energies, 2 runs (6 atoms, 75 k-points): 10 s (bands at 29 k-points) and 15 s (bands at 60 k-points) on 4 vCPUs (AMD EPYC).", "r²SCAN+SOC single point with band energies, 3 runs (6 atoms, 75 k-points): from 11 s (bands at 30 k-points) to 27 s (bands at 115 k-points) on 16 vCPUs (AMD EPYC), summing to 56 s.", "r²SCAN+SOC single point with band energies, 3 runs (6 atoms, 75 k-points): from 24 s (bands at 6 k-points) to 35 s (bands at 27 k-points) on 4 vCPUs (AMD EPYC), summing to 86 s.", "Gaussian-process model of a hybrid's correction to the bands, 3 runs: 1 to 2 s each on 4 vCPUs (Intel Xeon), summing to 4 s.", "HSE06+SOC single point with band energies, 2 runs (6 atoms, 3×3×3 k-mesh, light settings): 4.8 min (bands at 17 k-points) and 6.0 min (bands at 21 k-points) on 16 vCPUs (Intel Xeon).", "BoltzTraP2, band interpolation and Boltzmann transport (6 atoms, 14 bands, 204 irreducible k-points): 7 s on 4 vCPUs (Intel Xeon).", "BoltzTraP2, band interpolation and search for valleys (6 atoms, 14 bands, 204 irreducible k-points): 3 s on 4 vCPUs (Intel Xeon).", "Together these used 3.3 vCPU-hours."]}}